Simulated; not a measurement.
{"material": "amorphous SiO₂/largely crystalline HfO₂ with an oxide layer of 75% Ba and 25% Yb", "family": "dipole layers between amorphous silica and largely crystalline hafnia", "design": {"dopant": "Yb", "codopant": "Ba", "share": 75}, "added_cations_1e14_per_cm2": {"Ba": 5.44, "Yb": 1.81}, "method": "Learned potentials made this structure. NEP89 quenched the two films, and PET-MAD relaxed them, and then, with every mass set to 25 u, melted the middle of the stack at 5000 K, held it at 3200 K for 4.5 ps, cooled it to 1400 K in 9 ps and then to 100 K, and relaxed it. r²SCAN in VASP at 420 eV (PAW, Γ point, dipole correction) then relaxed it for up to 12 steps, towards 0.12 eV/Å. Atoms tagged 0 stayed where the potentials put them, and those tagged 2 moved as one body. A threshold shift is the vacuum step of a blank, which is the same stack with a layer of HfO₂, less this stack's. The learned potential is poor for open 4f shells, so it melted Lu in place of Yb, and only the DFT relaxation tells the two apart. There Yb is trivalent, with its 4f electrons held in the core, so their levels are left out of the gap. Our DFT code has no PAW file of Eu, Gd or Yb with 4f in the core, so VASP calculated these cells. The undoped ones are our DFT code's.", "check_against_measurements": "This method missed its check: for six elements, differences between mean shifts were 0.32 V off, where 0.25 was allowed and predicting no change gives 0.44. That supports a large change's direction, and not its size. The other quantities are unchecked. No measured shift was compared for Ba. No measured shift was compared for Yb.", "limits": "There is no silicon channel, gate metal or fixed charge, and the layer was put at the interface by hand. The potentials have no explicit long-range electrostatics. PET-MAD's energies favour large dipoles more than r²SCAN's do, so it probably exaggerates differences between layers. The slab's free faces can set its gap. The melt's height is fixed by an assumed volume for each oxide, which the added thickness mostly repeats.", "note": "This is one small glass. Its step scatters from glass to glass by 0.6 to 1.2 V, depending on the layer, so only the mean of many is a prediction. A state's shares are of its weight inside VASP's PAW spheres, and another division would give other shares.", "zero_of_the_shifts": "The blank only adds HfO₂ to HfO₂, which should shift nothing, yet its vacuum step lies 0.26 ± 0.05 V from that of the stack with no layer, for an unknown cause. So the zero of these shifts is unsure by about that much, and those from the blank were mostly more negative than the measured ones.", "threshold_shift_of_all_cells_V": {"mean": -1.179, "standard_error": 0.086, "cells": 127, "mean_from_the_stack_with_no_layer": -0.911}, "r2SCAN": {"vacuum_step_hafnia_less_silica_eV": 0.653, "slab_gap_eV": 3.38, "highest_filled_state_shares": {"O": 0.94, "Si": 0.0, "Hf": 0.06, "Ba": 0.0, "Yb": 0.0}, "lowest_empty_state_shares": {"O": 0.6, "Si": 0.31, "Hf": 0.02, "Ba": 0.06, "Yb": 0.01}, "threshold_shift_V": -2.511, "largest_force_left_eV_per_angstrom": 0.235, "dopants": {"Ba": {"effective_coordination_number": 5.14, "oxygen_bond_angstrom": 2.665, "share_of_its_oxygens_on_Si": 0.4, "share_of_its_oxygens_on_Hf": 0.68}, "Yb": {"effective_coordination_number": 5.55, "oxygen_bond_angstrom": 2.235, "share_of_its_oxygens_on_Si": 0.1, "share_of_its_oxygens_on_Hf": 0.9}}, "Si_O_Si_bridges": 45, "oxygens_on_one_Si": 6, "O_O_bonds": 0}, "structure_from_the_learned_potentials": {"cell_angstrom": [10.5, 10.5, 30.0], "elements": "O O Si O Si O O O O O Si Si O O O O O O O Si O O Si O O O O O Si O O O O Si O Si O Si O O Si O O O Si O O O Si O Si Si Si Si Si O O O O O O O O O Si Si Si Si O Si O Si Hf O O O Hf Hf O O O O O O Hf Hf O O O O O O O O O O O O O O O Hf Hf O O Hf Hf O O Hf Hf O O O Hf O O Hf Hf Hf O Hf O O O O O Hf O O Hf Hf O Hf O O O O Hf Hf O O Hf Hf O Ba O Ba Yb O Ba Ba O O Ba O Yb O O Ba O", "tags": "00010011011110000011101100110101000001010110010010111111110011111000000011221221212122212111122122222211211112222122112211212112221121111212111211111111111111111", "positions_angstrom": [[3.497, 2.172, 6.496], [4.709, 10.22, 8.823], [0.591, 2.062, 8.858], [7.493, 2.604, 9.62], [2.102, 1.363, 6.506], [1.678, 7.81, 5.398], [0.673, 2.018, 10.466], [6.691, 2.71, 12.948], [9.574, 1.588, 8.514], [8.618, 0.368, 10.668], [6.982, 4.082, 9.993], [9.7, 5.082, 11.444], [5.681, 4.238, 10.962], [1.025, 2.388, 5.841], [9.637, 4.157, 6.589], [4.038, 8.484, 6.05], [7.383, 0.137, 8.465], [5.687, 0.768, 6.656], [4.648, 6.782, 11.16], [4.386, 5.108, 11.351], [10.45, 5.86, 10.248], [10.448, 8.305, 9.131], [4.634, 1.018, 9.816], [8.214, 4.686, 10.907], [1.365, 6.654, 7.779], [8.922, 6.267, 8.21], [8.389, 7.517, 10.538], [2.329, 7.726, 10.056], [2.509, 8.99, 6.156], [9.198, 9.04, 12.547], [2.26, 10.498, 5.631], [3.292, 1.005, 10.723], [4.19, 7.248, 8.427], [8.236, 1.189, 9.333], [9.948, 6.637, 5.864], [6.011, 10.142, 7.798], [7.526, 5.428, 6.17], [3.627, 6.776, 9.845], [5.747, 3.474, 6.571], [2.531, 9.891, 12.86], [4.978, 2.168, 7.111], [9.512, 6.298, 12.577], [10.394, 3.802, 12.182], [4.911, 2.234, 8.754], [9.001, 5.64, 6.718], [4.521, 1.044, 13.088], [5.216, 6.1, 6.531], [1.629, 1.094, 8.055], [0.439, 2.236, 12.043], [0.963, 3.523, 8.218], [3.022, 0.804, 12.339], [9.526, 7.011, 9.486], [6.062, 1.37, 12.498], [3.814, 5.212, 14.399], [8.443, 7.576, 12.176], [3.328, 5.166, 10.076], [3.762, 4.741, 12.782], [1.888, 1.965, 12.75], [6.573, 4.87, 8.624], [2.074, 9.091, 7.709], [7.197, 0.171, 12.913], [5.836, 1.007, 10.905], [9.845, 1.193, 12.723], [5.356, 5.059, 14.858], [8.702, 0.097, 12.241], [6.244, 4.941, 7.017], [4.938, 7.596, 7.059], [1.471, 7.997, 8.704], [6.199, 8.6, 7.331], [1.042, 6.544, 6.18], [1.518, 5.007, 5.896], [0.704, 3.779, 6.616], [9.819, 9.708, 20.218], [4.389, 9.083, 15.74], [6.318, 6.645, 22.786], [9.818, 4.122, 22.596], [6.563, 4.205, 20.392], [8.068, 5.53, 23.078], [8.064, 9.409, 24.532], [9.05, 8.95, 18.539], [6.318, 4.121, 22.595], [10.286, 5.622, 18.624], [2.818, 6.645, 22.788], [8.431, 3.783, 19.199], [4.568, 5.531, 23.078], [1.066, 0.282, 23.064], [8.071, 6.97, 24.598], [5.991, 10.313, 18.693], [9.817, 1.402, 22.778], [4.342, 8.011, 20.719], [2.896, 0.134, 18.794], [7.944, 10.215, 20.901], [10.03, 0.865, 19.133], [4.565, 9.41, 24.536], [4.568, 6.969, 24.602], [1.546, 2.299, 17.451], [6.315, 9.373, 22.583], [4.566, 4.156, 24.548], [9.818, 6.648, 22.776], [4.566, 1.714, 24.593], [9.818, 9.376, 22.581], [6.319, 8.12, 24.169], [3.126, 7.73, 16.517], [6.365, 7.599, 19.283], [2.818, 9.371, 22.582], [9.907, 4.712, 20.387], [1.392, 1.546, 19.247], [3.055, 4.985, 18.632], [8.084, 5.437, 21.023], [1.067, 5.53, 23.077], [9.818, 8.118, 24.164], [1.068, 4.156, 24.549], [1.067, 1.714, 24.595], [4.6, 5.185, 20.875], [2.818, 8.119, 24.169], [2.817, 1.397, 22.777], [6.206, 2.346, 19.976], [5.135, 4.348, 16.877], [9.818, 2.864, 24.176], [6.317, 2.863, 24.175], [4.743, 2.402, 17.415], [8.673, 4.964, 17.403], [8.066, 4.156, 24.551], [3.206, 2.427, 20.07], [2.816, 4.121, 22.593], [1.466, 6.474, 16.449], [8.776, 6.772, 16.622], [4.566, 0.281, 23.063], [1.063, 6.969, 24.599], [6.317, 1.397, 22.78], [4.668, 1.327, 19.179], [2.666, 4.285, 20.461], [8.067, 1.714, 24.597], [2.698, 9.164, 20.263], [1.159, 5.581, 21.012], [0.8, 3.277, 20.1], [1.207, 0.131, 20.938], [1.066, 9.409, 24.535], [4.596, 6.598, 19.205], [8.067, 0.284, 23.063], [3.139, 7.928, 18.532], [0.858, 8.365, 19.794], [6.132, 9.235, 20.44], [2.817, 2.863, 24.173], [5.936, 4.972, 18.683], [7.943, 1.539, 18.031], [7.074, 3.968, 16.54], [0.945, 8.043, 14.001], [1.444, 4.441, 17.044], [3.116, 4.245, 15.528], [2.92, 0.807, 15.93], [6.831, 8.384, 16.956], [4.562, 0.062, 20.91], [3.285, 6.754, 14.416], [7.71, 4.606, 14.108], [4.728, 6.459, 17.073], [0.128, 7.686, 17.776], [1.484, 9.02, 16.276], [7.154, 7.32, 13.016], [4.936, 8.564, 13.308], [9.911, 4.047, 16.294]]}, "structure_after_r2SCAN": {"cell_angstrom": [10.5, 10.5, 30.0], "elements": "O O Si O Si O O O O O Si Si O O O O O O O Si O O Si O O O O O Si O O O O Si O Si O Si O O Si O O O Si O O O Si O Si Si Si Si Si O O O O O O O O O Si Si Si Si O Si O Si Hf O O O Hf Hf O O O O O O Hf Hf O O O O O O O O O O O O O O O Hf Hf O O Hf Hf O O Hf Hf O O O Hf O O Hf Hf Hf O Hf O O O O O Hf O O Hf Hf O Hf O O O O Hf Hf O O Hf Hf O Ba O Ba Yb O Ba Ba O O Ba O Yb O O Ba O", "tags": "00010011011110000011101100110101000001010110010010111111110011111000000011221221212122212111122122222211211112222122112211212112221121111212111211111111111111111", "positions_angstrom": [[3.497, 2.172, 6.496], [4.709, 10.22, 8.823], [0.591, 2.062, 8.858], [7.495, 2.608, 9.601], [2.102, 1.363, 6.506], [1.678, 7.81, 5.398], [0.686, 2.018, 10.458], [6.765, 2.758, 12.915], [9.574, 1.588, 8.514], [8.636, 0.381, 10.661], [7.003, 4.089, 10.0], [9.736, 5.093, 11.433], [5.712, 4.267, 10.966], [1.025, 2.388, 5.841], [9.637, 4.157, 6.589], [4.038, 8.484, 6.05], [7.383, 0.137, 8.465], [5.687, 0.768, 6.656], [4.707, 6.83, 11.122], [4.44, 5.164, 11.379], [10.475, 5.861, 10.22], [10.448, 8.305, 9.131], [4.648, 1.022, 9.826], [8.262, 4.689, 10.864], [1.365, 6.654, 7.779], [8.922, 6.267, 8.21], [8.406, 7.529, 10.535], [2.338, 7.729, 10.043], [2.509, 8.99, 6.156], [9.232, 9.067, 12.532], [2.26, 10.498, 5.631], [3.31, 1.032, 10.718], [4.19, 7.248, 8.427], [8.236, 1.189, 9.333], [9.948, 6.637, 5.864], [6.011, 10.142, 7.798], [7.526, 5.428, 6.17], [3.642, 6.786, 9.856], [5.747, 3.474, 6.571], [2.58, 9.92, 12.845], [4.978, 2.168, 7.111], [9.549, 6.316, 12.547], [10.438, 3.819, 12.162], [4.911, 2.234, 8.754], [9.001, 5.64, 6.718], [4.555, 1.143, 13.064], [5.216, 6.1, 6.531], [1.629, 1.094, 8.055], [0.477, 2.255, 12.042], [0.963, 3.523, 8.218], [3.053, 0.838, 12.345], [9.531, 7.01, 9.489], [6.103, 1.422, 12.486], [3.927, 5.422, 14.417], [8.49, 7.6, 12.178], [3.359, 5.181, 10.109], [3.838, 4.861, 12.825], [1.929, 2.012, 12.734], [6.573, 4.87, 8.624], [2.074, 9.091, 7.709], [7.238, 0.223, 12.912], [5.864, 1.008, 10.897], [9.875, 1.221, 12.713], [5.477, 5.281, 14.858], [8.738, 0.12, 12.238], [6.244, 4.941, 7.017], [4.938, 7.596, 7.059], [1.471, 7.997, 8.704], [6.199, 8.6, 7.331], [1.042, 6.544, 6.18], [1.518, 5.007, 5.896], [0.704, 3.779, 6.616], [10.073, 10.147, 20.187], [4.592, 9.382, 15.658], [6.57, 7.095, 22.71], [10.07, 4.572, 22.52], [6.818, 4.65, 20.354], [8.32, 5.98, 23.002], [8.316, 9.859, 24.456], [9.309, 9.365, 18.518], [6.57, 4.571, 22.518], [10.505, 6.048, 18.563], [3.07, 7.095, 22.711], [8.663, 4.231, 19.15], [4.82, 5.981, 23.002], [1.318, 0.732, 22.988], [8.323, 7.42, 24.522], [6.232, 10.751, 18.65], [10.069, 1.852, 22.702], [4.598, 8.464, 20.66], [3.165, 0.554, 18.748], [8.195, 10.668, 20.819], [10.292, 1.287, 19.096], [4.817, 9.86, 24.46], [4.82, 7.42, 24.525], [1.774, 2.642, 17.39], [6.567, 9.823, 22.506], [4.818, 4.606, 24.471], [10.07, 7.098, 22.7], [4.818, 2.164, 24.516], [10.07, 9.826, 22.504], [6.571, 8.57, 24.092], [3.349, 8.07, 16.514], [6.6, 8.047, 19.225], [3.07, 9.821, 22.506], [10.151, 5.139, 20.336], [1.653, 1.96, 19.21], [3.354, 5.347, 18.56], [8.342, 5.883, 20.957], [1.319, 5.98, 23.001], [10.07, 8.568, 24.087], [1.32, 4.606, 24.473], [1.319, 2.164, 24.518], [4.838, 5.636, 20.817], [3.07, 8.569, 24.093], [3.069, 1.847, 22.7], [6.435, 2.802, 19.943], [5.327, 4.744, 16.926], [10.07, 3.314, 24.1], [6.569, 3.313, 24.098], [4.979, 2.799, 17.398], [8.903, 5.409, 17.351], [8.318, 4.606, 24.474], [3.437, 2.847, 20.029], [3.068, 4.571, 22.517], [1.693, 6.814, 16.446], [9.068, 7.205, 16.534], [4.818, 0.731, 22.986], [1.315, 7.419, 24.522], [6.569, 1.848, 22.704], [4.919, 1.756, 19.166], [2.926, 4.705, 20.41], [8.319, 2.164, 24.52], [2.959, 9.605, 20.232], [1.409, 5.99, 20.936], [1.06, 3.752, 19.913], [1.469, 0.572, 20.873], [1.318, 9.859, 24.458], [4.851, 7.043, 19.179], [8.319, 0.734, 22.987], [3.361, 8.328, 18.495], [1.115, 8.809, 19.775], [6.388, 9.683, 20.389], [3.069, 3.313, 24.096], [6.179, 5.422, 18.661], [8.191, 1.951, 18.056], [7.283, 4.4, 16.557], [0.952, 8.046, 14.213], [1.631, 4.773, 17.087], [3.215, 4.51, 15.554], [3.142, 1.132, 15.942], [7.08, 8.81, 16.919], [4.82, 0.498, 20.853], [3.422, 6.97, 14.381], [7.778, 4.69, 14.11], [4.963, 6.86, 17.032], [0.389, 8.105, 17.806], [1.697, 9.348, 16.274], [7.186, 7.345, 12.988], [5.006, 8.687, 13.288], [10.113, 4.452, 16.254]]}, "run_times": ["melt and quench of 2 cells with the learned potential PET-MAD, 64 runs (161 atoms): 2,278 to 5,481 s each on 4 vCPUs (AMD EPYC, Intel Xeon).", "r²SCAN relaxation in VASP, 127 runs (161 atoms): 1,347 to 9,140 s each on 16 vCPUs (AMD EPYC, Intel Xeon).", "HSE06 single point in VASP, 4 runs (161 atoms): 1,898 to 2,344 s each on 16 vCPUs (AMD EPYC)."]}